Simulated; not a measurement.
{"formula": "PbZr2O2", "space_group": "I4/mmm", "property": "band gap", "method": {"name": "HSE06, without phonons or spin–orbit coupling, but for the values that name the coupling", "program": "dft", "known_error": "In our tests HSE06 closed several narrow gaps, of up to 0.3 eV, and an optical one of 0.75 eV. A zero can also be false where the real crystal has a lower symmetry."}, "notes": ["The calculation keeps the crystal's symmetry, so it could miss a gap that needs orbitals or charges to order, or atoms to pair."], "structure": {"cell": {"a": 3.691, "c": 11.971}, "sites": [["Pb", "2a", 0, 0, 0], ["Zr", "4e", 0, 0, 0.3458], ["O", "4d", 0, 0.5, 0.25]], "relaxed_in": "r²SCAN", "starting_structure": "a calculated one from the Alexandria database"}, "values": {"band_gap_eV": 0.0, "band_gap_with_spin_orbit_eV": 0.0}, "ground_state": {"method": "r²SCAN", "program": "dft", "energy_above_hull_meV_per_atom": 106, "band_gap_eV": 0.0, "band_gap_with_spin_orbit_eV": 0.0, "magnetic_order": "none"}, "notes_on_the_results": {"notes": ["When HSE06 is made self-consistent with spin–orbit coupling, there is still no gap."]}, "run_times": {"this_property": ["HSE06 single point with band energies (5 atoms, 243 k-points, bands at 8 k-points): 2.6 min on 16 vCPUs (AMD EPYC).", "r²SCAN+SOC single point with band energies (5 atoms, 400 k-points, with a search for the band edges over many further k-points): 7 s on 16 vCPUs (AMD EPYC).", "HSE06+SOC single point with band energies (5 atoms, 243 k-points, bands at 2 k-points): 2.4 min on 16 vCPUs (AMD EPYC).", "Together these used 82 vCPU-minutes."]}}